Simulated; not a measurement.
{"formula": "LaAu2Zn", "space_group": "Pnma", "property": "orbital make-up of the electronic states", "method": {"name": "r²SCAN, with Löwdin's projections of the states", "program": "our DFT code", "known_error": "In our tests on 61 crystals, our DFT code and VASP agreed within 0.05 eV on a centre and 1 point on a share nine times in ten, but another choice of orbitals often changes a share by 10 to 60% of itself, and typically moves a centre by 0.1 eV, or by 0.3 for an early metal's d and 0.7 for a metal's p."}, "notes": ["Our DFT code projects the states on free atoms' orbitals, made orthogonal by Löwdin's method, and our own script averages over energy, so counts and shares are approximate.", "A shell's centre is the mean energy of the middle 80% of its filled states, over all its element's atoms, and its marks are the means around their 10% and 90% points. Its count includes its share of the bonds, so a formally empty shell has one too.", "In our tests against measurement (in arXiv:1505.05245 and arXiv:2007.11150), r²SCAN put the d states of Zn and Cd 1.6 to 3.2 eV too high.", "Energies are from the Fermi level, and states are counted down to −12 eV, or −17 for La 5d and Zn 3d. A shell may have gaps between its marks, so its centre is a mean and needn't be a level. Weight in a distant band can pull a mark far out, and the centre too.", "Densities of states are of both spins, and are converged to about 5%, except beside narrow peaks and in dips. Those at the Fermi level are averaged over about 0.1 eV, so beside a steep edge they take in its tail.", "The rest of the states lies in shells that aren't named, such as most elements' outer s, or in no orbital, as between the atoms. Most metals' empty p shells aren't projected on, so their neighbours' counts and shares take in part of that weight.", "The d shell of La is wide enough to take in part of the neighbours' states, so its weight in the filled states and at the Fermi level can be too high.", "The f shell of La is empty in the free atom, so its count is mixed in from other states, and its weight in the filled states and at the Fermi level depends much on the projection.", "These states are calculated without spin–orbit coupling, which would split Au 5d."], "values": {"filled_shells": {"La 5d": {"electrons_per_atom": 2.4, "centre_eV": -2.72, "lower_mark_eV": -6.3, "upper_mark_eV": -0.2}, "La 4f": {"electrons_per_atom": 0.2, "centre_eV": -2.32, "lower_mark_eV": -5.7, "upper_mark_eV": -0.2}, "Au 5d": {"electrons_per_atom": 9.6, "centre_eV": -4.87, "lower_mark_eV": -6.1, "upper_mark_eV": -3.8}, "Zn 3d": {"electrons_per_atom": 10.0, "centre_eV": -7.62, "lower_mark_eV": -7.9, "upper_mark_eV": -6.8}}, "states_at_the_fermi_level_per_eV_per_atom": 0.44, "mean_states_per_eV_per_atom_in_ranges_from_the_fermi_level": {"−1.5 to 0 eV": 0.4, "−0.3 to 0 eV": 0.54, "0 to 0.3 eV": 0.41, "0 to 1.5 eV": 0.59}, "shares_at_the_fermi_level_percent": {"La 5d": 53, "La 4f": 5, "Au 5d": 5, "the rest": 36}, "states_at_the_fermi_level_per_eV_per_atom_of_its_element": {"La 5d": 0.94, "La 4f": 0.094, "Au 5d": 0.047, "Zn 3d": 0.007}}, "structure": {"cell": {"a": 8.093, "b": 7.276, "c": 5.781}, "sites": [["La", "4c", 0.0463, 0.25, 0.1468], ["Au", "8d", 0.1817, 0.0548, 0.5989], ["Zn", "4c", 0.3856, 0.25, 0.8597]], "relaxed_in": "r²SCAN", "starting_structure": "a calculated one from the Open Quantum Materials Database"}, "ground_state": {"method": "r²SCAN", "program": "our DFT code", "energy_above_hull_meV_per_atom": 19, "magnetic_order": "none"}, "notes_on_the_results": {"notes": ["Within 1.5 eV of the Fermi level the density of states, per eV and atom and averaged over about 0.1 eV, is highest (0.97) at the upper end of that range. Within 1.5 eV of the Fermi level it is lowest (0.31) at −1.15 eV.", "The remaining notes are on the crystal's structure and ground state.", "The crystal lies 19 meV per atom above another structure of this formula, one built by analogy with a form of PrAu₂Zn, in space group Pnma too but with its atoms arranged differently."]}, "run_times": {"this_property": ["Our DFT code, r²SCAN single point with density of states (16 atoms, 150 k-points, 864-point k-mesh for the density of states): 1.7 min on 16 vCPUs (Intel Xeon)."]}}